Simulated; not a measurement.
{"material": "amorphous Al₀.₉Si₀.₁O₁.₅₅ on GaN", "family": "amorphous insulators on GaN and silicon carbide", "design": {"channel": "GaN", "host": "Al", "guest": "Si", "share": 0.1, "nitrogen": 0}, "what": "one periodic stack of amorphous Al₀.₉Si₀.₁O₁.₅₅ and GaN(0001), with two interfaces", "formula": "Al46Ga120H18N120O88Si5", "method": "Quenched from the melt with the learned potential PET-MAD, and partly relaxed in r²SCAN with the channel's inner planes held. The barriers use this stack's line-up, HSE06 edges for the channel, and dielectric-dependent PBE0 edges for the vibrating glass. The channel is two mirrored halves, whose backs are capped with hydrogen and face each other across a gap.", "check_against_measurements": {"summary": "Barriers for holes were compared with 18 photoemission values from three groups, mostly of simple oxides on GaN. A change of insulator within one group's values was 0.63 eV off, against 1.03 eV for predicting no change, but among the metal oxides alone it was hardly better than predicting no change. Barriers for electrons failed the same check (1.6 eV off, no better than no change), and oxynitrides, the interface's own dipole and the other properties are unchecked.", "properties": {"barrier for holes": {"bar": "missed, with an error in a change of 0.63 eV, where 0.5 was allowed and predicting no change gives 1.03", "least_change_taken_as_resolved": "0.65 eV"}}, "failed": {"barrier for electrons": "an error in a change of 1.63 eV, against a bar of 0.50 and 1.60 for predicting no change"}}, "caveats": ["The hybrid's gaps of these glasses can miss those of real films by about 2 eV either way. Silica's is 9.9 eV against a measured 8.9 (Afanas'ev and Stesmans, 2000), and MgO's barriers on GaN are 2.3 eV for holes and 0.1 for electrons, against a measured 1.2 and 2.8 (Supardan and colleagues, 2019)."], "caution": "Some of these results are doubtful; see the notes after them.", "against_photoemission": "This very pair wasn't compared. In the check's Al₂O₃ on GaN, the insulator's conduction edge over the channel's valence edge is 0.13 eV above the median of 3 series of measurements (whose values span 0.8 eV), and the barrier for holes is within 0.1 eV of the median of 2 series of measurements (whose values span 0.8 eV). This design may miss by another amount.", "quench_ps": 13.8, "barriers_ev": {"electrons": 2.554, "holes": 1.792}, "r2scan_gap_at_one_k_point_ev": 1.674, "largest_force_left_ev_angstrom": 0.079, "structure_from_learned_potential": {"lattice_angstrom": [[9.567, 5.524, 0.0], [-9.567, 5.524, 0.0], [0.0, 0.0, 47.166]], "sites_fractional": [["Ga", 0.9939, 0.4924, 0.5951], ["Ga", 0.172, 0.8261, 0.5949], ["Ga", 0.0068, 0.9999, 0.5929], ["Ga", 0.1722, 0.335, 0.5952], ["Ga", 0.33, 0.6605, 0.5971], ["Ga", 0.3341, 0.1634, 0.594], ["Ga", 0.5045, 0.5071, 0.5918], ["Ga", 0.6716, 0.8376, 0.5955], ["Ga", 0.4998, 0.0009, 0.5957], ["Ga", 0.6648, 0.3334, 0.5953], ["Ga", 0.8388, 0.6686, 0.5911], ["Ga", 0.8331, 0.1654, 0.5952], ["N", 0.1651, 0.6584, 0.5815], ["N", 0.3319, 0.9965, 0.5809], ["N", 0.1706, 0.1691, 0.5807], ["N", 0.3341, 0.5007, 0.5807], ["N", 0.4996, 0.8305, 0.5835], ["N", 0.5, 0.3349, 0.5817], ["N", 0.6728, 0.6734, 0.5799], ["N", 0.8381, 0.0012, 0.5817], ["N", 0.6669, 0.1674, 0.5814], ["N", 0.8293, 0.4975, 0.5803], ["N", 0.0089, 0.834, 0.5803], ["N", 0.0027, 0.3284, 0.5817], ["Ga", 0.1665, 0.6654, 0.5401], ["Ga", 0.3328, 0.9991, 0.5397], ["Ga", 0.1675, 0.1678, 0.5396], ["Ga", 0.3325, 0.5003, 0.5396], ["Ga", 0.4995, 0.8325, 0.5409], ["Ga", 0.5004, 0.3333, 0.5398], ["Ga", 0.6676, 0.6683, 0.539], ["Ga", 0.8337, 0.0003, 0.5399], ["Ga", 0.6666, 0.1668, 0.5401], ["Ga", 0.8327, 0.4989, 0.5393], ["Ga", 0.0021, 0.8338, 0.5392], ["Ga", 0.0005, 0.3324, 0.5402], ["N", 0.0, 0.5, 0.5262], ["N", 0.1667, 0.8333, 0.5262], ["N", 0.0, 0.0, 0.5262], ["N", 0.1667, 0.3333, 0.5262], ["N", 0.3333, 0.6667, 0.5262], ["N", 0.3333, 0.1667, 0.5262], ["N", 0.5, 0.5, 0.5262], ["N", 0.6667, 0.8333, 0.5262], ["N", 0.5, 0.0, 0.5262], ["N", 0.6667, 0.3333, 0.5262], ["N", 0.8333, 0.6667, 0.5262], ["N", 0.8333, 0.1667, 0.5262], ["Ga", 0.0, 0.5, 0.4847], ["Ga", 0.1667, 0.8333, 0.4847], ["Ga", 0.0, 0.0, 0.4847], ["Ga", 0.1667, 0.3333, 0.4847], ["Ga", 0.3333, 0.6667, 0.4847], ["Ga", 0.3333, 0.1667, 0.4847], ["Ga", 0.5, 0.5, 0.4847], ["Ga", 0.6667, 0.8333, 0.4847], ["Ga", 0.5, 0.0, 0.4847], ["Ga", 0.6667, 0.3333, 0.4847], ["Ga", 0.8333, 0.6667, 0.4847], ["Ga", 0.8333, 0.1667, 0.4847], ["N", 0.1667, 0.6667, 0.4712], ["N", 0.3333, 1.0, 0.4712], ["N", 0.1667, 0.1667, 0.4712], ["N", 0.3333, 0.5, 0.4712], ["N", 0.5, 0.8333, 0.4712], ["N", 0.5, 0.3333, 0.4712], ["N", 0.6667, 0.6667, 0.4712], ["N", 0.8333, 1.0, 0.4712], ["N", 0.6667, 0.1667, 0.4712], ["N", 0.8333, 0.5, 0.4712], ["N", 0.0, 0.8333, 0.4712], ["N", 1.0, 0.3333, 0.4712], ["Ga", 0.1667, 0.6667, 0.4297], ["Ga", 0.3333, 1.0, 0.4297], ["Ga", 0.1667, 0.1667, 0.4297], ["Ga", 0.3333, 0.5, 0.4297], ["Ga", 0.5, 0.8333, 0.4297], ["Ga", 0.5, 0.3333, 0.4297], ["Ga", 0.6667, 0.6667, 0.4297], ["Ga", 0.8333, 1.0, 0.4297], ["Ga", 0.6667, 0.1667, 0.4297], ["Ga", 0.8333, 0.5, 0.4297], ["Ga", 0.0, 0.8333, 0.4297], ["Ga", 1.0, 0.3333, 0.4297], ["N", 0.0, 0.5, 0.4161], ["N", 0.1667, 0.8333, 0.4161], ["N", 0.0, 0.0, 0.4161], ["N", 0.1667, 0.3333, 0.4161], ["N", 0.3333, 0.6667, 0.4161], ["N", 0.3333, 0.1667, 0.4161], ["N", 0.5, 0.5, 0.4161], ["N", 0.6667, 0.8333, 0.4161], ["N", 0.5, 0.0, 0.4161], ["N", 0.6667, 0.3333, 0.4161], ["N", 0.8333, 0.6667, 0.4161], ["N", 0.8333, 0.1667, 0.4161], ["Ga", 0.0, 0.5, 0.3746], ["Ga", 0.1667, 0.8333, 0.3746], ["Ga", 0.0, 0.0, 0.3746], ["Ga", 0.1667, 0.3333, 0.3746], ["Ga", 0.3333, 0.6667, 0.3746], ["Ga", 0.3333, 0.1667, 0.3746], ["Ga", 0.5, 0.5, 0.3746], ["Ga", 0.6667, 0.8333, 0.3746], ["Ga", 0.5, 0.0, 0.3746], ["Ga", 0.6667, 0.3333, 0.3746], ["Ga", 0.8333, 0.6667, 0.3746], ["Ga", 0.8333, 0.1667, 0.3746], ["N", 0.1667, 0.6667, 0.361], ["N", 0.3333, 1.0, 0.361], ["N", 0.1667, 0.1667, 0.361], ["N", 0.3333, 0.5, 0.361], ["N", 0.5, 0.8333, 0.361], ["N", 0.5, 0.3333, 0.361], ["N", 0.6667, 0.6667, 0.361], ["N", 0.8333, 1.0, 0.361], ["N", 0.6667, 0.1667, 0.361], ["N", 0.8333, 0.5, 0.361], ["N", 0.0, 0.8333, 0.361], ["N", 1.0, 0.3333, 0.361], ["H", 0.3333, 1.0, 0.3394], ["H", 0.1667, 0.1667, 0.3394], ["H", 0.3333, 0.5, 0.3394], ["H", 0.5, 0.8333, 0.3394], ["H", 0.6667, 0.6667, 0.3394], ["H", 0.6667, 0.1667, 0.3394], ["H", 0.8333, 0.5, 0.3394], ["H", 0.0, 0.8333, 0.3394], ["H", 1.0, 0.3333, 0.3394], ["Ga", 0.9978, 0.4986, 0.0005], ["Ga", 0.1694, 0.8315, 0.0004], ["Ga", 0.0057, 0.0003, 0.0003], ["Ga", 0.1684, 0.3365, 0.001], ["Ga", 0.331, 0.6666, 0.998], ["Ga", 0.3349, 0.1696, 0.0007], ["Ga", 0.504, 0.5067, 0.9986], ["Ga", 0.6669, 0.8282, 0.0045], ["Ga", 0.4999, 0.0024, 0.9975], ["Ga", 0.6684, 0.3348, 0.0014], ["Ga", 0.8388, 0.6699, 0.9982], ["Ga", 0.8336, 0.1672, 0.9996], ["N", 0.1667, 0.6648, 0.0138], ["N", 0.3352, 0.0016, 0.0133], ["N", 0.1683, 0.1696, 0.0139], ["N", 0.3349, 0.5043, 0.0132], ["N", 0.5004, 0.8341, 0.0113], ["N", 0.501, 0.3378, 0.013], ["N", 0.6733, 0.6679, 0.0146], ["N", 0.8351, 0.9987, 0.012], ["N", 0.6638, 0.1621, 0.014], ["N", 0.8336, 0.5038, 0.0142], ["N", 0.0053, 0.8357, 0.0141], ["N", 0.0008, 0.3316, 0.0143], ["Ga", 0.1664, 0.666, 0.0549], ["Ga", 0.3336, 0.0002, 0.0548], ["Ga", 0.1671, 0.1673, 0.0552], ["Ga", 0.3338, 0.5009, 0.0546], ["Ga", 0.4986, 0.8335, 0.0547], ["Ga", 0.5004, 0.3345, 0.0547], ["Ga", 0.668, 0.6654, 0.0556], ["Ga", 0.8348, 0.0012, 0.055], ["Ga", 0.6659, 0.1656, 0.0549], ["Ga", 0.8337, 0.5012, 0.055], ["Ga", 0.0004, 0.8329, 0.0549], ["Ga", 0.0003, 0.3334, 0.0552], ["N", 0.0, 0.5, 0.0686], ["N", 0.1667, 0.8333, 0.0686], ["N", 0.0, 0.0, 0.0686], ["N", 0.1667, 0.3333, 0.0686], ["N", 0.3333, 0.6667, 0.0686], ["N", 0.3333, 0.1667, 0.0686], ["N", 0.5, 0.5, 0.0686], ["N", 0.6667, 0.8333, 0.0686], ["N", 0.5, 0.0, 0.0686], ["N", 0.6667, 0.3333, 0.0686], ["N", 0.8333, 0.6667, 0.0686], ["N", 0.8333, 0.1667, 0.0686], ["Ga", 0.0, 0.5, 0.1101], ["Ga", 0.1667, 0.8333, 0.1101], ["Ga", 0.0, 0.0, 0.1101], ["Ga", 0.1667, 0.3333, 0.1101], ["Ga", 0.3333, 0.6667, 0.1101], ["Ga", 0.3333, 0.1667, 0.1101], ["Ga", 0.5, 0.5, 0.1101], ["Ga", 0.6667, 0.8333, 0.1101], ["Ga", 0.5, 0.0, 0.1101], ["Ga", 0.6667, 0.3333, 0.1101], ["Ga", 0.8333, 0.6667, 0.1101], ["Ga", 0.8333, 0.1667, 0.1101], ["N", 0.1667, 0.6667, 0.1237], ["N", 0.3333, 1.0, 0.1237], ["N", 0.1667, 0.1667, 0.1237], ["N", 0.3333, 0.5, 0.1237], ["N", 0.5, 0.8333, 0.1237], ["N", 0.5, 0.3333, 0.1237], ["N", 0.6667, 0.6667, 0.1237], ["N", 0.8333, 1.0, 0.1237], ["N", 0.6667, 0.1667, 0.1237], ["N", 0.8333, 0.5, 0.1237], ["N", 0.0, 0.8333, 0.1237], ["N", 1.0, 0.3333, 0.1237], ["Ga", 0.1667, 0.6667, 0.1652], ["Ga", 0.3333, 1.0, 0.1652], ["Ga", 0.1667, 0.1667, 0.1652], ["Ga", 0.3333, 0.5, 0.1652], ["Ga", 0.5, 0.8333, 0.1652], ["Ga", 0.5, 0.3333, 0.1652], ["Ga", 0.6667, 0.6667, 0.1652], ["Ga", 0.8333, 1.0, 0.1652], ["Ga", 0.6667, 0.1667, 0.1652], ["Ga", 0.8333, 0.5, 0.1652], ["Ga", 0.0, 0.8333, 0.1652], ["Ga", 1.0, 0.3333, 0.1652], ["N", 0.0, 0.5, 0.1788], ["N", 0.1667, 0.8333, 0.1788], ["N", 0.0, 0.0, 0.1788], ["N", 0.1667, 0.3333, 0.1788], ["N", 0.3333, 0.6667, 0.1788], ["N", 0.3333, 0.1667, 0.1788], ["N", 0.5, 0.5, 0.1788], ["N", 0.6667, 0.8333, 0.1788], ["N", 0.5, 0.0, 0.1788], ["N", 0.6667, 0.3333, 0.1788], ["N", 0.8333, 0.6667, 0.1788], ["N", 0.8333, 0.1667, 0.1788], ["Ga", 0.0, 0.5, 0.2203], ["Ga", 0.1667, 0.8333, 0.2203], ["Ga", 0.0, 0.0, 0.2203], ["Ga", 0.1667, 0.3333, 0.2203], ["Ga", 0.3333, 0.6667, 0.2203], ["Ga", 0.3333, 0.1667, 0.2203], ["Ga", 0.5, 0.5, 0.2203], ["Ga", 0.6667, 0.8333, 0.2203], ["Ga", 0.5, 0.0, 0.2203], ["Ga", 0.6667, 0.3333, 0.2203], ["Ga", 0.8333, 0.6667, 0.2203], ["Ga", 0.8333, 0.1667, 0.2203], ["N", 0.1667, 0.6667, 0.2338], ["N", 0.3333, 1.0, 0.2338], ["N", 0.1667, 0.1667, 0.2338], ["N", 0.3333, 0.5, 0.2338], ["N", 0.5, 0.8333, 0.2338], ["N", 0.5, 0.3333, 0.2338], ["N", 0.6667, 0.6667, 0.2338], ["N", 0.8333, 1.0, 0.2338], ["N", 0.6667, 0.1667, 0.2338], ["N", 0.8333, 0.5, 0.2338], ["N", 0.0, 0.8333, 0.2338], ["N", 1.0, 0.3333, 0.2338], ["H", 0.3333, 1.0, 0.2555], ["H", 0.1667, 0.1667, 0.2555], ["H", 0.3333, 0.5, 0.2555], ["H", 0.5, 0.8333, 0.2555], ["H", 0.6667, 0.6667, 0.2555], ["H", 0.6667, 0.1667, 0.2555], ["H", 0.8333, 0.5, 0.2555], ["H", 0.0, 0.8333, 0.2555], ["H", 1.0, 0.3333, 0.2555], ["O", 0.0204, 0.0711, 0.7341], ["Al", 0.28, 0.5821, 0.8892], ["O", 0.2921, 0.0237, 0.8001], ["O", 0.3003, 0.9716, 0.9167], ["O", 0.105, 0.801, 0.8566], ["Al", 0.247, 0.4998, 0.9411], ["Al", 0.5657, 0.3608, 0.8368], ["O", 0.8056, 0.2942, 0.6832], ["Al", 0.3625, 0.4991, 0.6506], ["O", 0.8951, 0.6121, 0.7176], ["O", 0.1589, 0.1638, 0.9105], ["Al", 0.3878, 0.0278, 0.8297], ["Si", 0.0277, 0.1367, 0.7026], ["Al", 0.8596, 0.7198, 0.698], ["O", 0.0872, 0.5459, 0.6831], ["O", 0.8287, 0.1832, 0.9614], ["O", 0.8933, 0.3129, 0.8679], ["Al", 0.4615, 0.1747, 0.7208], ["Al", 0.8021, 0.4626, 0.7981], ["Al", 0.0174, 0.8326, 0.6447], ["O", 0.873, 0.0526, 0.883], ["Al", 0.6906, 0.6859, 0.6446], ["Al", 0.192, 0.6728, 0.6596], ["O", 0.6656, 0.3912, 0.7652], ["O", 0.9672, 0.4617, 0.963], ["O", 0.6009, 0.0702, 0.8841], ["O", 0.2899, 0.4625, 0.8109], ["O", 0.4421, 0.3854, 0.6676], ["O", 0.2919, 0.6154, 0.6363], ["O", 0.7797, 0.8129, 0.7715], ["O", 0.1761, 0.7365, 0.8044], ["Al", 0.9689, 0.8402, 0.8498], ["O", 0.335, 0.8903, 0.7586], ["O", 0.9454, 0.5656, 0.821], ["Si", 0.9627, 0.5666, 0.7416], ["O", 0.3502, 0.0549, 0.8651], ["O", 0.1508, 0.2851, 0.8557], ["O", 0.4537, 0.9845, 0.9582], ["O", 0.8934, 0.3959, 0.7356], ["Al", 0.6668, 0.7657, 0.7408], ["Al", 0.5097, 0.1652, 0.883], ["Al", 0.7598, 0.0069, 0.659], ["Al", 0.4374, 0.6014, 0.7971], ["O", 0.8912, 0.0432, 0.6823], ["O", 0.5223, 0.5736, 0.9638], ["O", 0.1421, 0.7798, 0.6347], ["O", 0.4629, 0.1297, 0.6838], ["Al", 0.4804, 0.8891, 0.8773], ["O", 0.3174, 0.1018, 0.7435], ["O", 0.8168, 0.3383, 0.9179], ["Al", 0.2497, 0.7126, 0.7729], ["Al", 0.6789, 0.1494, 0.8093], ["O", 0.6242, 0.3351, 0.8696], ["O", 0.3981, 0.7034, 0.7755], ["Al", 0.7034, 0.404, 0.9042], ["O", 0.0542, 0.0027, 0.6313], ["O", 0.3631, 0.5469, 0.8617], ["O", 0.0494, 0.0127, 0.9614], ["O", 0.6745, 0.5436, 0.9143], ["Al", 0.8464, 0.681, 0.9024], ["O", 0.2156, 0.3345, 0.6345], ["O", 0.523, 0.5718, 0.6291], ["O", 0.4691, 0.005, 0.6326], ["Al", 0.5684, 0.4613, 0.7517], ["O", 0.439, 0.8985, 0.8392], ["O", 0.5845, 0.1269, 0.7396], ["Al", 0.5191, 0.9444, 0.7558], ["Al", 0.4815, 0.2548, 0.6557], ["O", 0.5981, 0.9907, 0.7893], ["O", 0.5521, 0.1913, 0.8227], ["O", 0.6981, 0.6247, 0.6785], ["O", 0.1908, 0.338, 0.9609], ["Al", 0.0269, 0.8475, 0.9482], ["O", 0.69, 0.5078, 0.8171], ["O", 0.1355, 0.5737, 0.8674], ["Al", 0.1005, 0.6523, 0.8403], ["O", 0.6826, 0.3172, 0.9636], ["O", 0.8695, 0.7148, 0.9611], ["O", 0.9047, 0.7855, 0.8148], ["O", 0.6896, 0.7838, 0.9187], ["O", 0.7941, 0.1464, 0.6344], ["O", 0.13, 0.4801, 0.9136], ["O", 0.1663, 0.8226, 0.9607], ["Al", 0.3103, 0.8263, 0.9386], ["O", 0.5303, 0.2392, 0.9164], ["O", 0.0053, 0.8278, 0.6798], ["Si", 0.2975, 0.4056, 0.8428], ["Al", 0.5654, 0.611, 0.9281], ["Al", 0.0126, 0.7304, 0.7963], ["Al", 0.1793, 0.943, 0.8864], ["Al", 0.4624, 0.979, 0.6678], ["O", 0.0803, 0.0045, 0.8645], ["O", 0.4421, 0.6085, 0.6831], ["O", 0.0805, 0.8803, 0.7666], ["O", 0.6418, 0.3119, 0.6359], ["O", 0.5946, 0.738, 0.8156], ["O", 0.8828, 0.5495, 0.8915], ["O", 0.9032, 0.5988, 0.7715], ["Al", 0.7138, 0.6847, 0.8024], ["Al", 0.7829, 0.1395, 0.8699], ["O", 0.5973, 0.9407, 0.6772], ["O", 0.5756, 0.5935, 0.7289], ["O", 0.1619, 0.1532, 0.6845], ["O", 0.3388, 0.8073, 0.681], ["O", 0.0195, 0.8293, 0.9112], ["Al", 0.9702, 0.3865, 0.6986], ["Al", 0.9434, 0.91, 0.7498], ["O", 0.3327, 0.1668, 0.6337], ["O", 0.7335, 0.0715, 0.8343], ["O", 0.7092, 0.8526, 0.636], ["O", 0.8212, 0.7673, 0.8717], ["Al", 0.5305, 0.5053, 0.6957], ["Al", 0.9801, 0.4544, 0.8909], ["Al", 0.1822, 0.1658, 0.6488], ["O", 0.8229, 0.8189, 0.7215], ["O", 0.3553, 0.775, 0.9022], ["Al", 0.5963, 0.8903, 0.8283], ["O", 0.4067, 0.3471, 0.8396], ["O", 0.5122, 0.3548, 0.72], ["O", 0.3304, 0.1752, 0.9607], ["Al", 0.0686, 0.146, 0.879], ["O", 0.937, 0.4444, 0.6307], ["O", 0.8479, 0.7066, 0.6297], ["Al", 0.7486, 0.8665, 0.8869], ["Al", 0.1784, 0.179, 0.9461], ["Al", 0.7313, 0.285, 0.7528], ["O", 0.3871, 0.5505, 0.917], ["Si", 0.2578, 0.9842, 0.7674], ["Al", 0.7992, 0.3073, 0.6477], ["O", 0.5537, 0.5553, 0.7805], ["Al", 0.4213, 0.1113, 0.9401], ["Si", 0.8261, 0.3235, 0.9517], ["O", 0.2988, 0.6677, 0.9587], ["O", 0.0472, 0.2896, 0.7066], ["Al", 0.4761, 0.7778, 0.6945], ["O", 0.1249, 0.6275, 0.7472], ["O", 0.5565, 0.8389, 0.7304], ["O", 0.6079, 0.8485, 0.8661], ["O", 0.7919, 0.2943, 0.7891]]}, "structure_after_r2scan": {"lattice_angstrom": [[9.567, 5.524, 0.0], [-9.567, 5.524, 0.0], [0.0, 0.0, 47.166]], "sites_fractional": [["Ga", 0.9926, 0.4926, 0.5953], ["Ga", 0.1702, 0.826, 0.5953], ["Ga", 0.0057, 0.0002, 0.5932], ["Ga", 0.1709, 0.3348, 0.5954], ["Ga", 0.3286, 0.6606, 0.5973], ["Ga", 0.3327, 0.1633, 0.5945], ["Ga", 0.5032, 0.5073, 0.592], ["Ga", 0.6702, 0.8377, 0.5958], ["Ga", 0.4983, 0.0009, 0.5961], ["Ga", 0.6634, 0.3331, 0.5956], ["Ga", 0.8369, 0.6684, 0.5915], ["Ga", 0.8314, 0.1655, 0.5955], ["N", 0.164, 0.6588, 0.5817], ["N", 0.3306, 0.9965, 0.5811], ["N", 0.1697, 0.169, 0.5808], ["N", 0.3329, 0.5009, 0.5808], ["N", 0.4985, 0.8307, 0.5836], ["N", 0.4987, 0.3349, 0.5819], ["N", 0.6714, 0.6736, 0.58], ["N", 0.8369, 0.0015, 0.5819], ["N", 0.6655, 0.1673, 0.5815], ["N", 0.8281, 0.4978, 0.5805], ["N", 0.0073, 0.8339, 0.5805], ["N", 0.0014, 0.3284, 0.5819], ["Ga", 0.1665, 0.6655, 0.5403], ["Ga", 0.3327, 0.9992, 0.54], ["Ga", 0.1675, 0.1678, 0.5397], ["Ga", 0.3323, 0.5003, 0.5397], ["Ga", 0.4993, 0.8326, 0.541], ["Ga", 0.5003, 0.3333, 0.5399], ["Ga", 0.6676, 0.6684, 0.5391], ["Ga", 0.8336, 0.0004, 0.5401], ["Ga", 0.6664, 0.1667, 0.5402], ["Ga", 0.8324, 0.499, 0.5395], ["Ga", 0.002, 0.8338, 0.5394], ["Ga", 0.0004, 0.3324, 0.5403], ["N", 0.0, 0.5, 0.5262], ["N", 0.1667, 0.8333, 0.5262], ["N", 0.0, 0.0, 0.5262], ["N", 0.1667, 0.3333, 0.5262], ["N", 0.3333, 0.6667, 0.5262], ["N", 0.3333, 0.1667, 0.5262], ["N", 0.5, 0.5, 0.5262], ["N", 0.6667, 0.8333, 0.5262], ["N", 0.5, 0.0, 0.5262], ["N", 0.6667, 0.3333, 0.5262], ["N", 0.8333, 0.6667, 0.5262], ["N", 0.8333, 0.1667, 0.5262], ["Ga", 0.0, 0.5, 0.4847], ["Ga", 0.1667, 0.8333, 0.4847], ["Ga", 0.0, 0.0, 0.4847], ["Ga", 0.1667, 0.3333, 0.4847], ["Ga", 0.3333, 0.6667, 0.4847], ["Ga", 0.3333, 0.1667, 0.4847], ["Ga", 0.5, 0.5, 0.4847], ["Ga", 0.6667, 0.8333, 0.4847], ["Ga", 0.5, 0.0, 0.4847], ["Ga", 0.6667, 0.3333, 0.4847], ["Ga", 0.8333, 0.6667, 0.4847], ["Ga", 0.8333, 0.1667, 0.4847], ["N", 0.1667, 0.6667, 0.4712], ["N", 0.3333, 1.0, 0.4712], ["N", 0.1667, 0.1667, 0.4712], ["N", 0.3333, 0.5, 0.4712], ["N", 0.5, 0.8333, 0.4712], ["N", 0.5, 0.3333, 0.4712], ["N", 0.6667, 0.6667, 0.4712], ["N", 0.8333, 1.0, 0.4712], ["N", 0.6667, 0.1667, 0.4712], ["N", 0.8333, 0.5, 0.4712], ["N", 0.0, 0.8333, 0.4712], ["N", 1.0, 0.3333, 0.4712], ["Ga", 0.1667, 0.6667, 0.4297], ["Ga", 0.3333, 1.0, 0.4297], ["Ga", 0.1667, 0.1667, 0.4297], ["Ga", 0.3333, 0.5, 0.4297], ["Ga", 0.5, 0.8333, 0.4297], ["Ga", 0.5, 0.3333, 0.4297], ["Ga", 0.6667, 0.6667, 0.4297], ["Ga", 0.8333, 1.0, 0.4297], ["Ga", 0.6667, 0.1667, 0.4297], ["Ga", 0.8333, 0.5, 0.4297], ["Ga", 0.0, 0.8333, 0.4297], ["Ga", 1.0, 0.3333, 0.4297], ["N", 0.0, 0.5, 0.4161], ["N", 0.1667, 0.8333, 0.4161], ["N", 0.0, 0.0, 0.4161], ["N", 0.1667, 0.3333, 0.4161], ["N", 0.3333, 0.6667, 0.4161], ["N", 0.3333, 0.1667, 0.4161], ["N", 0.5, 0.5, 0.4161], ["N", 0.6667, 0.8333, 0.4161], ["N", 0.5, 0.0, 0.4161], ["N", 0.6667, 0.3333, 0.4161], ["N", 0.8333, 0.6667, 0.4161], ["N", 0.8333, 0.1667, 0.4161], ["Ga", 0.0, 0.5, 0.3746], ["Ga", 0.1667, 0.8333, 0.3746], ["Ga", 0.0, 0.0, 0.3746], ["Ga", 0.1667, 0.3333, 0.3746], ["Ga", 0.3333, 0.6667, 0.3746], ["Ga", 0.3333, 0.1667, 0.3746], ["Ga", 0.5, 0.5, 0.3746], ["Ga", 0.6667, 0.8333, 0.3746], ["Ga", 0.5, 0.0, 0.3746], ["Ga", 0.6667, 0.3333, 0.3746], ["Ga", 0.8333, 0.6667, 0.3746], ["Ga", 0.8333, 0.1667, 0.3746], ["N", 0.1667, 0.6667, 0.361], ["N", 0.3333, 1.0, 0.361], ["N", 0.1667, 0.1667, 0.361], ["N", 0.3333, 0.5, 0.361], ["N", 0.5, 0.8333, 0.361], ["N", 0.5, 0.3333, 0.361], ["N", 0.6667, 0.6667, 0.361], ["N", 0.8333, 1.0, 0.361], ["N", 0.6667, 0.1667, 0.361], ["N", 0.8333, 0.5, 0.361], ["N", 0.0, 0.8333, 0.361], ["N", 1.0, 0.3333, 0.361], ["H", 0.3333, 1.0, 0.3394], ["H", 0.1667, 0.1667, 0.3394], ["H", 0.3333, 0.5, 0.3394], ["H", 0.5, 0.8333, 0.3394], ["H", 0.6667, 0.6667, 0.3394], ["H", 0.6667, 0.1667, 0.3394], ["H", 0.8333, 0.5, 0.3394], ["H", 0.0, 0.8333, 0.3394], ["H", 1.0, 0.3333, 0.3394], ["Ga", 0.9966, 0.4977, 0.0008], ["Ga", 0.1669, 0.832, 0.0007], ["Ga", 0.9999, 0.9996, 0.0005], ["Ga", 0.1654, 0.3355, 0.0014], ["Ga", 0.329, 0.6687, 0.9981], ["Ga", 0.3321, 0.17, 0.0008], ["Ga", 0.5068, 0.5164, 0.9997], ["Ga", 0.6556, 0.8105, 0.9981], ["Ga", 0.4976, 0.0008, 0.9977], ["Ga", 0.6679, 0.336, 0.0017], ["Ga", 0.8385, 0.6707, 0.9993], ["Ga", 0.829, 0.163, 0.9991], ["N", 0.1642, 0.6651, 0.014], ["N", 0.3338, 0.0026, 0.0133], ["N", 0.1655, 0.1689, 0.0141], ["N", 0.3331, 0.5046, 0.0129], ["N", 0.4993, 0.8332, 0.011], ["N", 0.4994, 0.3407, 0.0121], ["N", 0.6753, 0.6667, 0.0162], ["N", 0.8251, 0.9906, 0.0106], ["N", 0.6617, 0.1624, 0.0137], ["N", 0.8342, 0.5037, 0.0145], ["N", 0.0048, 0.8375, 0.0144], ["N", 0.9973, 0.3292, 0.0143], ["Ga", 0.1662, 0.6662, 0.055], ["Ga", 0.3336, 0.0002, 0.0547], ["Ga", 0.1664, 0.1669, 0.0553], ["Ga", 0.3335, 0.5012, 0.0546], ["Ga", 0.5002, 0.8337, 0.0539], ["Ga", 0.5003, 0.3353, 0.0544], ["Ga", 0.6687, 0.6672, 0.056], ["Ga", 0.8315, 0.9982, 0.0538], ["Ga", 0.6656, 0.1653, 0.0548], ["Ga", 0.8338, 0.5015, 0.0552], ["Ga", 0.0004, 0.8333, 0.0551], ["Ga", 0.9994, 0.3327, 0.0551], ["N", 0.0, 0.5, 0.0686], ["N", 0.1667, 0.8333, 0.0686], ["N", 0.0, 0.0, 0.0686], ["N", 0.1667, 0.3333, 0.0686], ["N", 0.3333, 0.6667, 0.0686], ["N", 0.3333, 0.1667, 0.0686], ["N", 0.5, 0.5, 0.0686], ["N", 0.6667, 0.8333, 0.0686], ["N", 0.5, 0.0, 0.0686], ["N", 0.6667, 0.3333, 0.0686], ["N", 0.8333, 0.6667, 0.0686], ["N", 0.8333, 0.1667, 0.0686], ["Ga", 0.0, 0.5, 0.1101], ["Ga", 0.1667, 0.8333, 0.1101], ["Ga", 0.0, 0.0, 0.1101], ["Ga", 0.1667, 0.3333, 0.1101], ["Ga", 0.3333, 0.6667, 0.1101], ["Ga", 0.3333, 0.1667, 0.1101], ["Ga", 0.5, 0.5, 0.1101], ["Ga", 0.6667, 0.8333, 0.1101], ["Ga", 0.5, 0.0, 0.1101], ["Ga", 0.6667, 0.3333, 0.1101], ["Ga", 0.8333, 0.6667, 0.1101], ["Ga", 0.8333, 0.1667, 0.1101], ["N", 0.1667, 0.6667, 0.1237], ["N", 0.3333, 1.0, 0.1237], ["N", 0.1667, 0.1667, 0.1237], ["N", 0.3333, 0.5, 0.1237], ["N", 0.5, 0.8333, 0.1237], ["N", 0.5, 0.3333, 0.1237], ["N", 0.6667, 0.6667, 0.1237], ["N", 0.8333, 1.0, 0.1237], ["N", 0.6667, 0.1667, 0.1237], ["N", 0.8333, 0.5, 0.1237], ["N", 0.0, 0.8333, 0.1237], ["N", 1.0, 0.3333, 0.1237], ["Ga", 0.1667, 0.6667, 0.1652], ["Ga", 0.3333, 1.0, 0.1652], ["Ga", 0.1667, 0.1667, 0.1652], ["Ga", 0.3333, 0.5, 0.1652], ["Ga", 0.5, 0.8333, 0.1652], ["Ga", 0.5, 0.3333, 0.1652], ["Ga", 0.6667, 0.6667, 0.1652], ["Ga", 0.8333, 1.0, 0.1652], ["Ga", 0.6667, 0.1667, 0.1652], ["Ga", 0.8333, 0.5, 0.1652], ["Ga", 0.0, 0.8333, 0.1652], ["Ga", 1.0, 0.3333, 0.1652], ["N", 0.0, 0.5, 0.1788], ["N", 0.1667, 0.8333, 0.1788], ["N", 0.0, 0.0, 0.1788], ["N", 0.1667, 0.3333, 0.1788], ["N", 0.3333, 0.6667, 0.1788], ["N", 0.3333, 0.1667, 0.1788], ["N", 0.5, 0.5, 0.1788], ["N", 0.6667, 0.8333, 0.1788], ["N", 0.5, 0.0, 0.1788], ["N", 0.6667, 0.3333, 0.1788], ["N", 0.8333, 0.6667, 0.1788], ["N", 0.8333, 0.1667, 0.1788], ["Ga", 0.0, 0.5, 0.2203], ["Ga", 0.1667, 0.8333, 0.2203], ["Ga", 0.0, 0.0, 0.2203], ["Ga", 0.1667, 0.3333, 0.2203], ["Ga", 0.3333, 0.6667, 0.2203], ["Ga", 0.3333, 0.1667, 0.2203], ["Ga", 0.5, 0.5, 0.2203], ["Ga", 0.6667, 0.8333, 0.2203], ["Ga", 0.5, 0.0, 0.2203], ["Ga", 0.6667, 0.3333, 0.2203], ["Ga", 0.8333, 0.6667, 0.2203], ["Ga", 0.8333, 0.1667, 0.2203], ["N", 0.1667, 0.6667, 0.2338], ["N", 0.3333, 1.0, 0.2338], ["N", 0.1667, 0.1667, 0.2338], ["N", 0.3333, 0.5, 0.2338], ["N", 0.5, 0.8333, 0.2338], ["N", 0.5, 0.3333, 0.2338], ["N", 0.6667, 0.6667, 0.2338], ["N", 0.8333, 1.0, 0.2338], ["N", 0.6667, 0.1667, 0.2338], ["N", 0.8333, 0.5, 0.2338], ["N", 0.0, 0.8333, 0.2338], ["N", 1.0, 0.3333, 0.2338], ["H", 0.3333, 1.0, 0.2555], ["H", 0.1667, 0.1667, 0.2555], ["H", 0.3333, 0.5, 0.2555], ["H", 0.5, 0.8333, 0.2555], ["H", 0.6667, 0.6667, 0.2555], ["H", 0.6667, 0.1667, 0.2555], ["H", 0.8333, 0.5, 0.2555], ["H", 0.0, 0.8333, 0.2555], ["H", 1.0, 0.3333, 0.2555], ["O", 0.0126, 0.0731, 0.7345], ["Al", 0.2705, 0.5878, 0.8901], ["O", 0.2854, 0.0299, 0.8005], ["O", 0.2903, 0.9729, 0.9168], ["O", 0.0947, 0.8059, 0.8573], ["Al", 0.2299, 0.5003, 0.942], ["Al", 0.5557, 0.3685, 0.8376], ["O", 0.8002, 0.297, 0.6835], ["Al", 0.3601, 0.4996, 0.6508], ["O", 0.8915, 0.6145, 0.7178], ["O", 0.1522, 0.167, 0.9104], ["Al", 0.3785, 0.0349, 0.8306], ["Si", 0.0224, 0.1393, 0.703], ["Al", 0.855, 0.7219, 0.6985], ["O", 0.0817, 0.5466, 0.6835], ["O", 0.8248, 0.1859, 0.9609], ["O", 0.8816, 0.3213, 0.8675], ["Al", 0.4525, 0.1738, 0.7215], ["Al", 0.7905, 0.4658, 0.7985], ["Al", 0.0136, 0.8327, 0.6451], ["O", 0.8654, 0.0622, 0.8835], ["Al", 0.6873, 0.6871, 0.6451], ["Al", 0.188, 0.6719, 0.66], ["O", 0.6554, 0.3943, 0.7659], ["O", 0.9711, 0.4629, 0.963], ["O", 0.592, 0.0781, 0.8843], ["O", 0.2817, 0.4808, 0.8126], ["O", 0.4393, 0.3863, 0.6677], ["O", 0.288, 0.6151, 0.6364], ["O", 0.7713, 0.8175, 0.772], ["O", 0.1645, 0.7399, 0.8053], ["Al", 0.9579, 0.844, 0.8504], ["O", 0.3212, 0.8909, 0.7591], ["O", 0.9336, 0.5697, 0.8217], ["Si", 0.9525, 0.5662, 0.7425], ["O", 0.3409, 0.0645, 0.8658], ["O", 0.1417, 0.2917, 0.856], ["O", 0.4467, 0.9858, 0.9583], ["O", 0.8819, 0.3958, 0.7363], ["Al", 0.6602, 0.7659, 0.7412], ["Al", 0.502, 0.1743, 0.8835], ["Al", 0.7552, 0.0074, 0.6593], ["Al", 0.4304, 0.6117, 0.7974], ["O", 0.8866, 0.0452, 0.6825], ["O", 0.5521, 0.6466, 0.9689], ["O", 0.1377, 0.7791, 0.635], ["O", 0.4578, 0.1299, 0.6842], ["Al", 0.472, 0.8961, 0.8779], ["O", 0.3065, 0.104, 0.7437], ["O", 0.8112, 0.3448, 0.918], ["Al", 0.237, 0.7151, 0.7741], ["Al", 0.6693, 0.1545, 0.8101], ["O", 0.6119, 0.3471, 0.8711], ["O", 0.3941, 0.7198, 0.7762], ["Al", 0.6931, 0.4119, 0.9062], ["O", 0.0522, 0.0034, 0.6316], ["O", 0.3569, 0.5486, 0.8645], ["O", 0.0442, 0.0158, 0.9616], ["O", 0.6647, 0.5532, 0.9174], ["Al", 0.836, 0.6887, 0.9036], ["O", 0.2134, 0.3349, 0.6346], ["O", 0.5205, 0.5734, 0.6292], ["O", 0.4668, 0.0037, 0.633], ["Al", 0.5562, 0.4618, 0.7524], ["O", 0.4286, 0.9047, 0.8402], ["O", 0.5726, 0.1263, 0.7407], ["Al", 0.5022, 0.9314, 0.7581], ["Al", 0.4789, 0.2554, 0.6562], ["O", 0.5859, 0.9929, 0.7909], ["O", 0.5445, 0.1983, 0.8243], ["O", 0.6936, 0.6268, 0.679], ["O", 0.1851, 0.3398, 0.9612], ["Al", 0.0204, 0.8504, 0.9487], ["O", 0.6792, 0.5137, 0.8173], ["O", 0.1267, 0.5803, 0.868], ["Al", 0.089, 0.6569, 0.8409], ["O", 0.6867, 0.3287, 0.9639], ["O", 0.8644, 0.7177, 0.9621], ["O", 0.8937, 0.7896, 0.8156], ["O", 0.6861, 0.8001, 0.9195], ["O", 0.7913, 0.1474, 0.6347], ["O", 0.1203, 0.4821, 0.9135], ["O", 0.1597, 0.8254, 0.961], ["Al", 0.3026, 0.8283, 0.9391], ["O", 0.5234, 0.2429, 0.9176], ["O", 0.9996, 0.8302, 0.6801], ["Si", 0.289, 0.4141, 0.8436], ["Al", 0.563, 0.6324, 0.9306], ["Al", 0.0007, 0.7337, 0.797], ["Al", 0.1696, 0.95, 0.8867], ["Al", 0.4583, 0.9794, 0.6682], ["O", 0.0688, 0.0091, 0.8647], ["O", 0.4365, 0.6081, 0.6833], ["O", 0.0709, 0.8834, 0.7676], ["O", 0.6385, 0.3118, 0.636], ["O", 0.5857, 0.7445, 0.8163], ["O", 0.8713, 0.5565, 0.8931], ["O", 0.8931, 0.602, 0.7719], ["Al", 0.7042, 0.6899, 0.803], ["Al", 0.7744, 0.148, 0.8702], ["O", 0.5928, 0.9399, 0.6775], ["O", 0.5696, 0.5945, 0.729], ["O", 0.1572, 0.156, 0.685], ["O", 0.3343, 0.8072, 0.6812], ["O", 0.0099, 0.836, 0.9118], ["Al", 0.9632, 0.3885, 0.6995], ["Al", 0.9353, 0.9131, 0.7505], ["O", 0.3303, 0.1677, 0.634], ["O", 0.7254, 0.0771, 0.8349], ["O", 0.7064, 0.8538, 0.6362], ["O", 0.8105, 0.7731, 0.8727], ["Al", 0.5251, 0.5046, 0.6961], ["Al", 0.9686, 0.4599, 0.891], ["Al", 0.1797, 0.1667, 0.6493], ["O", 0.8169, 0.8193, 0.7221], ["O", 0.3497, 0.7783, 0.903], ["Al", 0.5863, 0.8971, 0.8286], ["O", 0.3963, 0.3545, 0.8387], ["O", 0.503, 0.3545, 0.7205], ["O", 0.3237, 0.1771, 0.9608], ["Al", 0.0605, 0.1522, 0.8792], ["O", 0.9343, 0.4447, 0.6307], ["O", 0.8442, 0.7073, 0.63], ["Al", 0.7416, 0.8767, 0.8872], ["Al", 0.1719, 0.1811, 0.946], ["Al", 0.7187, 0.2848, 0.7536], ["O", 0.3815, 0.5537, 0.9212], ["Si", 0.2482, 0.9882, 0.7679], ["Al", 0.7969, 0.3088, 0.648], ["O", 0.5424, 0.5616, 0.7804], ["Al", 0.4117, 0.1105, 0.9401], ["Si", 0.8256, 0.3283, 0.9517], ["O", 0.2869, 0.669, 0.9593], ["O", 0.0406, 0.2917, 0.7072], ["Al", 0.4709, 0.7775, 0.6949], ["O", 0.114, 0.6233, 0.7486], ["O", 0.5482, 0.8374, 0.7309], ["O", 0.5994, 0.8557, 0.8666], ["O", 0.7817, 0.2981, 0.7898]]}, "definitions": "The barrier for holes is the channel's valence edge less the insulator's, and that for electrons is the insulator's conduction edge less the channel's. By our own rule, the glass's valence edge passes over one filled level for every 20 anions, which in oxides usually puts it 0.2 to 0.7 eV under the highest, and with nitrogen can put it further. Its conduction edge passes over up to as many empty levels that are spread over fewer than ten atoms.", "notes_on_the_results": {"known_limit": "Against 12 measured cases on GaN and SiC, ten of this method's conduction edges were within about 0.8 eV, as often high as low. MgO's was about 3 eV too low, and that of an oxide of Al and Ti 1.5 eV too high. So a change in the barrier for electrons between insulators was no better than predicting none. "}, "run_times": ["r²SCAN and HSE06 on the channel's crystal (4 atoms): 11 s on 16 vCPUs (Intel Xeon).", "melt, quench and vibrations of the glass with PET-MAD, 6 runs (125 atoms): 2,697 to 4,099 s each on 4 vCPUs (AMD EPYC).", "r²SCAN relaxation of the glass in the DFT code, 6 runs (125 atoms): 99 to 333 s each on 16 vCPUs (AMD EPYC, Intel Xeon).", "levels of the glass in the DFT code, once with HSE06 and twice with dielectric-dependent PBE0, 6 runs (125 atoms): 133 to 356 s each on 16 vCPUs (AMD EPYC, Intel Xeon).", "melt and quench of the insulator on the channel with PET-MAD, 10 runs (307 atoms): 721 to 2,432 s each on 16 vCPUs (AMD EPYC, Intel Xeon).", "r²SCAN relaxation of the stack in the DFT code, 10 runs (397 atoms): 259 to 775 s each on 16 vCPUs (AMD EPYC, Intel Xeon)."]}